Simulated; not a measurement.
{"formula": "BaAlNbO5", "space_group": "C2/c", "property": "point defect", "of": {"defect": "Ti on Nb's site"}, "method": {"name": "r²SCAN supercell at one k-point, searched from several starting structures in PBEsol, relaxed in VASP, given its energies by single points in our DFT code, corrected for its size, and set against HSE06's band edges", "program": "VASP 6.6.1 for the supercells' structures, with our DFT code for their energies, our DFT code for the band edges and the permittivity, and pydefect 0.10.1 for the correction", "known_error": "Twenty-four acceptors' levels were 0.26 eV from measured ones on average, and mostly too deep; formation energies were 0.5 eV off for Schottky and Frenkel pairs, nearly all in halides, and a like calculation of neutral oxygen vacancies was 0.8 eV off. All those tests but the oxygen vacancies' had VASP's energies for the supercells, and not our DFT code's. The cells weren't relaxed again in our DFT code, which would usually change the energies only slightly. A capture's relaxation and emission peak are more sensitive to that."}, "notes": ["Charges from +3 to −1 were calculated, in a supercell of 80 atoms whose images lie 10.6 Å apart. There, at one mean-value k-point, away from Γ, VASP relaxed 14 defect structures with PBEsol, and then, with r²SCAN, the best at each charge that the defect held. A relaxation stops, often at its first step in the second functional, once it is predicted to gain under 4 meV more in the first or 8 meV in the second, and that gain is counted. One that runs out of steps may have up to 50 meV left. The size correction (after Kumagai and Oba) uses a static permittivity of 13 to 146 by axis.", "Where Ti has a partly filled d or f shell, its levels are less sure, since r²SCAN misplaces such a shell.", "The remaining notes are on the crystal's structure and ground state.", "In a wide-gap oxide of Ti, V, Nb, Ta, Mo or W, the gap in r²SCAN is typically 0 to 15% below the measured edge of absorption, by our tests."], "caution": "Some of these results are doubtful; see the notes after them.", "structure": {"cell": {"a": 7.042, "b": 9.358, "c": 7.524, "beta": 114.39}, "sites": [["Ba", "4e", 0, 0.3321, 0.25], ["Al", "4e", 0, 0.6898, 0.25], ["Nb", "4a", 0, 0, 0], ["O", "4e", 0, 0.0556, 0.25], ["O", "8f", 0.0856, 0.1989, 0.605], ["O", "8f", 0.204, 0.4281, 0.8987]], "relaxed_in": "r²SCAN", "starting_structure": "a guess, made by putting other elements into a known structure and scaling its cell"}, "values": {"host_band_gap_eV": 4.48, "stable_charges": [2, 1, -1], "further_charges_may_be_stable": true, "transition_levels": [{"charges": "+2/+1", "above_valence_band_eV": null, "below_conduction_band_eV": null}, {"charges": "+1/-1", "above_valence_band_eV": 1.22, "below_conduction_band_eV": 3.26}], "formation_energy_with_fermi_level_at_valence_band_top_eV": {"+2": null, "+1": null, "0": 1.68, "-1": 2.84}, "formation_energy_with_fermi_level_in_mid_gap_eV": 0.6, "growth_for_these_energies": {"favours_the_defect": "most", "chemical_potentials_from_elements_at_0_K_eV": {"Ti": -7.91, "Nb": -7.82}, "in_equilibrium_with": ["the phases into which the crystal would decompose, in its place", "O₂ gas at 1000 K and 1 bar", "solid BaNb₂O₆ from the Materials Project", "solid Ba₅Nb₄O₁₅ from the Materials Project", "solid Ba₄Ti₁₃O₃₀ from the Materials Project"]}, "unpaired_electrons": {"+2": null, "+1": null, "-1": 0}, "capture_of_a_carrier": {"charge_before": 0, "captures": "electron", "zero_phonon_line_eV": 3.32, "relaxation_energy_eV": 1.23, "mean_phonon_energy_meV": 61, "huang_rhys_factor": 20.1, "classical_barrier_to_nonradiative_capture_eV": 0.89, "emission_peak_if_radiative_eV": 2.09, "emission_width_at_300_K_eV": 0.71}}, "ground_state": {"method": "r²SCAN", "program": "our DFT code", "energy_above_hull_meV_per_atom": 56, "magnetic_order": "none"}, "notes_on_the_results": {"notes": ["Aligned by the mean electrostatic potential, HSE06's valence-band top lies 0.74 eV below r²SCAN's, and its conduction-band bottom 0.32 eV above r²SCAN's, whose gap is 3.41 eV with the supercell's settings. Unless it is said below, a deep level stays put while those edges move, so its depth changes by that edge's shift.", "The formation energies and levels are from single points in our DFT code with r²SCAN, at the same k-point, on the structures that VASP relaxed: the perfect cell's and the defect's at charges of +2, +1, 0 and −1. The elements' energies are our DFT code's too, as the chemical potentials are. The structures, the spins, the orbitals that decide which states count and the relaxation that follows a capture are VASP's. So are r²SCAN's own gap and band edges above, and the energy by which the perfect crystal traps a carrier, which therefore compares only roughly with the energies here.", "The level (+1/−1) takes more than one electron at once, but there the charge 0 lies 0.06 eV higher, so near that a negative U isn't shown.", "At a charge of −1, it has 6 O at 1.93 to 2.00 Å, where Nb had 6 O at 1.95 to 2.02 Å. At a charge of +1, it has 5 O at 1.82 to 2.04 Å, where Nb had 6 O at 1.95 to 2.02 Å (of which 1 O is now 2.25 Å away), and lies 0.3 Å off the site, and 2 O atoms have moved 0.7 Å off their sites, and two O have formed a bond of 1.50 Å. At a charge of +2, with one unpaired electron and 83% of the atoms' spin on two O, it has 5 O at 1.76 to 2.14 Å, where Nb had 6 O at 1.95 to 2.02 Å (of which 1 O is now 2.70 Å away), and lies 0.5 Å off the site, and one O atom has moved 1.5 Å off its site, and two O have formed a bond of 1.35 Å.", "These energies put the crystal 56 meV per atom above its competing phases of other formulas, so it is taken as level with them, which narrows the chemical potentials' range or fixes them.", "At a charge of 0 the defect can capture an electron from the conduction-band bottom, which frees 3.32 eV. The atoms then move, by 2.9 amu^½ Å in mass-weighted distance, and give 1.23 eV to phonons, so the emission peaks at 2.09 eV. Of that relaxation, 0.36 eV is the correction for the cell's size, mostly for the ions' polarisation beyond it. The motion and its forces are only those within the cell. By the forces that set off that motion, the phonons' mean energy is 61 meV, and so the Huang–Rhys factor is 20. That makes the band 0.65 eV wide at half its height in the cold, and 0.71 eV at 300 K. The two states' parabolas cross 0.89 eV up, which is the classical barrier to capture without light. Any error in HSE06's gap passes into these energies. This capture is at the level (0/−1), 1.16 eV above the valence-band top and 3.32 eV below the conduction-band bottom. That isn't among the levels above, since the state at a charge of 0 misses being stable by 0.06 eV where it comes nearest. In that state, with one unpaired electron and 84% of the atoms' spin on two O, it has 6 O at 1.86 to 2.25 Å, where Nb had 6 O at 1.95 to 2.02 Å. Stiff modes rule the phonons' mean energy, so the Huang–Rhys factor is a lower bound. This isn't the light of a transition within Ti's own d or f shells, which wasn't calculated. The electron is taken from its band's edge, though by this method it first traps itself in this crystal, by 0.44 eV, which would lower the zero-phonon line by as much. In our tests in GaN, this method's emission peaks were 0.15 to 0.9 eV too low.", "O₂ is taken as no richer than at 1000 K and 1 bar, and all else is at 0 K. With the Fermi level near enough to the valence-band top, or less than 1.64 eV below the conduction-band bottom, its energy is below zero, so it would form until it had pushed the Fermi level back. No growth is in equilibrium with so unstable a crystal. Its own atoms' chemical potentials are on average 0.06 eV higher than those that are used, and one element's may be many times that, which would shift the formation energies, but not the levels.", "By this method, the last hole at a charge of +2 is bound hardly more deeply, if at all, than one that traps itself in the perfect crystal, which gains 0.91 eV with its self-interaction avoided. So it may belong or pass to the host, and that charge may not be stable. This Ti has no valence electron left to give once the defect's charge is −1, so at +1 the further holes are on the host's atoms. Only the nearest neighbours are listed, so longer bonds may be left out. In such a compound of Nb, HSE06's gap may be too wide as well as too narrow, and the levels' depths err with it. The edges' error also passes into the formation energies of charged states, and of those with a shallow or localised carrier.", "With two or more holes, this defect may have a lower structure than the search found, since two O atoms can then bond, and not every pair was tried. So the values that this is likeliest to change aren't given, and the others are for the structures that were found."]}, "run_times": {"this_property": ["Our DFT code, r²SCAN single point (16 atoms, 45 k-points): 12 s on 4 vCPUs (Intel Xeon).", "Our DFT code, HSE06 single point with band energies (16 atoms, 24 k-points, bands at 5 k-points): 64 s on 16 vCPUs (Intel Xeon).", "Our DFT code, r²SCAN single point with band energies (16 atoms, 84 k-points, bands at 4 k-points): 24 s on 4 vCPUs (Intel Xeon).", "Our DFT code, r²SCAN DFPT Γ-point phonons, permittivity and Born charges with their ground state (16 atoms, 45 k-points, further k-points of its own for the field's response): 67 s on 16 vCPUs (Intel Xeon).", "Our DFT code, r²SCAN DFPT Γ-point phonons with their ground state (16 atoms, 160 k-points): 63 s on 16 vCPUs (Intel Xeon).", "pydefect, finite-size charge corrections, 16 runs: 2 to 3 s each on 4 vCPUs, summing to 45 s.", "Our DFT code, r²SCAN single point, 5 runs (80 atoms, 1 k-point): from 18 s (charged cell) to 2.1 min (spin-polarised) on 4 vCPUs, summing to 6.5 min.", "Its runs, timed or not, include those on the perfect crystal, and any on an element, but not those behind its hull of competing phases."]}}